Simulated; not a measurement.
{"formula": "WS2", "space_group": "P-6m2", "property": "relaxed structure and formation energy", "method": {"name": "r²SCAN+rVV10", "program": "our DFT code", "known_error": "On layered crystals in our tests, it missed measured formation enthalpies by 0.08 eV per atom and volumes by 1.9% on average. Its competing phases and elements may have used any of our builds. Put on one zero, their energies agreed within 0.13 meV per atom in nine of ten, but about one magnetic run in fifty ended in another state."}, "notes": ["A learned potential took the relaxation's first steps, and DFT finished it. No distortion of lower symmetry was looked for, except any that an order of spins or orbitals brings, so the crystal may be unstable against one.", "The values with spin–orbit coupling rest on a further run, with no atom moved. All the others leave it out. In our tests on six compounds, our DFT code and VASP differed by 0.01 eV per atom on average in the coupling's effect on the formation energy.", "The hull is built from a list of measured and predicted phases of these elements, in the same method. Most of those were relaxed by a learned potential and then loosely by DFT, which in a few left the potential's cell as it was.", "In our tests the cohesive energies of 22 transition metals missed by 0.4 eV per atom on average, and a compound carries its elements' errors in proportion.", "The formation energy is relative to bcc W and orthorhombic S₈.", "The list of phases keeps few compounds that are far from stable, so others may well be bound, and the lowest mixture would then be lower.", "The gap in r²SCAN+rVV10 is typically 20 to 30% too narrow, by our tests.", "With spin–orbit coupling a gap in r²SCAN+rVV10 is usually too narrow, so it needn't be nearer the real one than the gap without."], "caution": "Some of these results are doubtful; see the notes after them.", "values": {"formation_energy_eV_per_atom": -0.892, "energy_above_hull_meV_per_atom": 24, "cohesive_energy_eV_per_atom": 5.74, "band_gap_eV": 1.49, "gap_is_direct": false, "least_direct_gap_eV": 1.95, "density_g_per_cm3": 6.93, "volume_Å3_per_atom": 19.8, "magnetic_order": "none", "formation_energy_with_spin_orbit_eV_per_atom": -0.867, "band_gap_with_spin_orbit_eV": 1.35, "least_direct_gap_with_spin_orbit_eV": 1.67, "dimensions_of_bonding": 2, "is_polar": false, "nearest_neighbours_Å": {"W–S": 2.41}, "neighbours": {"W": "6 S at 2.41 Å and 6 W at 3.17 Å [WS₆ trigonal prism]", "S": "3 W at 2.41 Å"}, "lowest_mixture_of_other_formulas": [{"formula": "S", "share_of_atoms": 0.667}, {"formula": "W", "share_of_atoms": 0.333}], "energy_above_that_mixture_meV_per_atom": -892}, "measured": ["Measured on WS2 (P63/mmc): cohesive energy 5.78 eV per atom.", "Measured on WS2 (P63/mmc): cohesive energy 5.71 eV per atom (heats of formation).", "Measured on WS2 (tungstenite, hexagonal, P63/mmc): density 7.5 g/cm³ (283 K).", "Measured on WS2 (hexagonal, P63/mmc): density 7.5 g/cm³ (298 K).", "Measured on WS2 (2H, P63/mmc): density 7.75 g/cm³.", "Measured on WS2 (C7, P63/mmc): formation enthalpy -259.4 kJ/mol (298.15 K).", "Measured on WS2 (P63/mmc): formation enthalpy -259.4 kJ/mol (thermochemical tables).", "Measured on WS2 (P63/mmc): formation enthalpy -62 kcal/mol (298 K).", "Measured on WS2 (P-6m2): optical gap 2.0 eV (film, 1 layer, photoluminescence).", "Measured on WS2 (P63/mmc): smallest direct gap 1.97 eV (spectroscopic ellipsometry).", "Measured on WS2 (phase not stated): smallest direct gap 2.06 eV (77 K, A exciton transition energy, exciton binding not added).", "Measured on WS2 (R3m): volume 17.74 Å³/atom (diffraction)."], "structure": {"cell": {"a": 3.168, "c": 6.833}, "sites": [["W", "1a", 0, 0, 0], ["S", "2h", "1/3", "2/3", 0.2288]], "relaxed_in": "r²SCAN+rVV10", "before_relaxation": {"source": "a calculated one from the Alexandria database", "space_group": "P-6m2", "cell": {"a": 3.189, "c": 7.268}, "sites": [["W", "1a", 0, 0, 0], ["S", "2h", "1/3", "2/3", 0.2164]]}}, "notes_on_the_results": {"notes": ["In a separate calculation of its elastic constants at 0 K, a strain lowered the structure's energy, so it came out mechanically unstable. These values are for it undistorted.", "Through its 6 S, W shares edges with 6 W.", "The strongest bonds, judged by their lengths, form layers, and the shortest contact between those is S–S at 3.71 Å.", "The crystal lies 24 meV per atom above another structure of this formula, a measured one (COD 9012191) in space group P6_3/mmc. That structure has a formation energy of −0.916 eV per atom and 18.1 Å³ per atom, and is listed with 6 atoms in its primitive cell. On its own mesh of k-points, that structure's gap is 1.1 eV in r²SCAN+rVV10.", "No moments survive from a start with parallel spins.", "The band gap is indirect, from A to a point near k = (0.17, 0.17, 0). The least direct gap lies at H. Here k is in the reciprocal axes of the conventional cell."]}, "run_times": {"relaxation_and_ground_state": ["The learned potential PET-MAD, first guess at the structure, which DFT may not use (3 atoms): 13 s on 4 vCPUs (AMD EPYC).", "Our DFT code, r²SCAN+rVV10 single point, 2 runs (3 atoms): 6 s (108 k-points) and 7 s (196 k-points, spin-polarised) on 4 vCPUs (AMD EPYC).", "Our DFT code, r²SCAN+rVV10 relaxation, 2 runs (3 atoms): 13 s (196 k-points, 8 steps) and 13 s (864 k-points, 4 steps) on 4 vCPUs (AMD EPYC).", "Our DFT code, r²SCAN+rVV10 single point with band energies, 2 runs (3 atoms, 196 k-points): 6 s (bands at 13 k-points) and 8 s (bands at 105 k-points) on 4 vCPUs (AMD EPYC).", "Our DFT code, r²SCAN+rVV10+SOC single point with band energies, 2 runs (3 atoms, 108 k-points): 5 s (with a search for the band edges over many further k-points) and 8 s (bands at 11 k-points) on 4 vCPUs (AMD EPYC).", "Together these used 5.3 vCPU-minutes."]}}